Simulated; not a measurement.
{"formula": "TlY(SeO4)2", "space_group": "P-3m1", "property": "orbital make-up of the electronic states", "method": {"name": "r²SCAN, with Löwdin's projections of the states", "program": "our DFT code", "known_error": "In our tests on 61 crystals, our DFT code and VASP agreed within 0.05 eV on a centre and 1 point on a share nine times in ten, but another choice of orbitals often changes a share by 10 to 60% of itself, and typically moves a centre by 0.1 eV, or by 0.3 for an early metal's d and 0.7 for a metal's p."}, "notes": ["Our DFT code projects the states on free atoms' orbitals, made orthogonal by Löwdin's method, and our own script averages over energy, so counts and shares are approximate.", "A shell's centre is the mean energy of the middle 80% of its filled states, over all its element's atoms, and its marks are the means around their 10% and 90% points. Its count includes its share of the bonds, so a formally empty shell has one too.", "What a shell has below the lowest energy that is counted, as in the 2s bands of N, O and F, is left out, so its count can be short.", "Energies are from the valence-band top, and states are counted down to −12 eV, or −17 for Tl 6s. A shell may have gaps between its marks, so its centre is a mean and needn't be a level. Weight in a distant band can pull a mark far out, and the centre too.", "The shares of the highest filled and the lowest empty state are means over any states that are degenerate with them. Those within 0.3 eV can differ, since a flatter band nearby can outweigh that state.", "The d shell of Y is wide enough to take in part of the neighbours' states, so its weight in the filled states can be too high.", "These states are calculated without spin–orbit coupling, which would split Se 4p and Tl 6p.", "The remaining notes are on the crystal's structure and ground state.", "The gap in r²SCAN is typically 20 to 30% too narrow, by our tests."], "caution": "Some of these results are doubtful; see the notes after them.", "values": {"filled_shells": {"Tl 6s": {"electrons_per_atom": 2.0, "centre_eV": -1.59, "lower_mark_eV": -3.3, "upper_mark_eV": 0.0}, "Tl 6p": {"electrons_per_atom": 0.4, "centre_eV": -2.03, "lower_mark_eV": -5.4, "upper_mark_eV": -1.0}, "Y 4d": {"electrons_per_atom": 1.1, "centre_eV": -3.31, "lower_mark_eV": -7.6, "upper_mark_eV": -0.9}, "Se 4p": {"electrons_per_atom": 1.4, "centre_eV": -5.17, "lower_mark_eV": -5.8, "upper_mark_eV": -3.4}, "O 2p": {"electrons_per_atom": 4.9, "centre_eV": -1.96, "lower_mark_eV": -5.7, "upper_mark_eV": -0.2}}, "shares_within_0.3_eV_of_the_valence_band_top_percent": {"O 2p": 87, "Tl 6s": 11, "the rest": 1}, "shares_within_0.3_eV_of_the_conduction_band_bottom_percent": {"O 2p": 25, "Tl 6p": 14, "Y 4d": 12, "Se 4p": 4, "the rest": 45}, "shares_of_the_highest_filled_state_percent": {"O 2p": 52, "Tl 6s": 45, "Se 4p": 1, "the rest": 2}, "shares_of_the_lowest_empty_state_percent": {"O 2p": 20, "Tl 6p": 17, "Y 4d": 13, "Se 4p": 6, "the rest": 45}}, "structure": {"cell": {"a": 5.672, "c": 7.917}, "sites": [["Tl", "1a", 0, 0, 0], ["Y", "1b", 0, 0, 0.5], ["Se", "2d", "1/3", "2/3", 0.2494], ["O", "2d", "1/3", "2/3", 0.0459], ["O", "6i", 0.1769, 0.8231, 0.3245]], "relaxed_in": "r²SCAN", "starting_structure": "a calculated one, made by putting other elements into a structure from the Materials Project or the Crystallography Open Database and relaxing it with the learned potential PET-OMat"}, "ground_state": {"method": "r²SCAN", "program": "our DFT code", "energy_above_hull_meV_per_atom": 10, "magnetic_order": "none"}, "notes_on_the_results": {"notes": ["The rest of the states lies in shells that aren't named, such as most elements' outer s, or in no orbital, as between the atoms. At the conduction-band bottom it is so large that the named shells are a poor description. Most metals' empty p shells aren't projected on, so their neighbours' counts and shares take in part of that weight.", "The remaining notes are on the crystal's structure and ground state.", "The crystal lies 10 meV per atom above another structure of this formula, one from Alexandria in space group C2/m."]}, "run_times": {"this_property": ["Our DFT code, r²SCAN single point with density of states (12 atoms, 100 k-points, 847-point k-mesh for the density of states): 8 s on 16 vCPUs (AMD EPYC)."]}}